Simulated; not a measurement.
{"series": "Pt adatoms on Ir(111), under strain", "what_changes": "the biaxial strain", "about": "These values are gathered from the members' own records, and the series may have further members that aren't given here. A pair of members is compared in the methods that have both. The methods disagree on it if two put it in opposite orders, each by more than any stated margin, and it's otherwise too close to tell if one is within that margin. Signs are counted likewise. A percentage is null where the mean size is within the margin. Agreement between methods doesn't show that they're right.", "quantities": [{"quantity": "barrier for hopping, in the easiest direction, in eV", "methods_and_checks": [{"for": ["3% of biaxial compression", "1.5% of biaxial compression", "1.5% of biaxial tension", "3% of biaxial tension"], "about": "Plane-wave PAW in the DFT code. Sites and paths were searched on a learned potential that was corrected to each member's first method, and were converged in every semilocal one, while any hybrid's values are single points. A barrier for hopping is the highest saddle on the lowest route that was found from the adatom's lowest site to a copy of it, less that site's energy. On flat faces, mostly of metals, r²SCAN+rVV10's barriers have a median error of 26% against 87 measurements, which misses our mark of 20%. No strained, capped, alloyed or partly covered metal was among them."}, {"for": ["no strain"], "about": "Plane-wave PAW in the DFT code. Sites and paths were searched on a learned potential that was corrected to each member's first method, and were converged in every semilocal one, while any hybrid's values are single points. A barrier for hopping is the highest saddle on the lowest route that was found from the adatom's lowest site to a copy of it, less that site's energy. On flat faces, mostly of metals, r²SCAN+rVV10's barriers have a median error of 26% against 87 measurements, which misses our mark of 20%."}], "members": [{"member": "3% of biaxial compression", "r²SCAN+rVV10": 0.286, "PBEsol": 0.271, "RPBE": 0.247}, {"member": "1.5% of biaxial compression", "r²SCAN+rVV10": 0.289, "PBEsol": 0.273, "RPBE": 0.25}, {"member": "no strain", "r²SCAN+rVV10": 0.287, "PBEsol": 0.27, "RPBE": 0.247}, {"member": "1.5% of biaxial tension", "note": "Its own record lists a doubt.", "r²SCAN+rVV10": 0.271, "PBEsol": 0.254, "RPBE": 0.233}, {"member": "3% of biaxial tension", "note": "Its own record lists a doubt.", "r²SCAN+rVV10": 0.335, "PBEsol": 0.331, "RPBE": 0.282}], "agreement": {"margin": 0.02, "all methods": {"on_each_member's_sign": {"agree": 5, "disagree": 0}, "on_each_pair's_order": {"agree": 4, "disagree": 0, "too_close_to_tell": 6}}, "PBEsol against r²SCAN+rVV10": {"on_each_member's_sign": {"agree": 5, "disagree": 0}, "on_each_pair's_order": {"agree": 4, "disagree": 0, "too_close_to_tell": 6}, "mean_difference": -0.0138, "mean_absolute_difference_as_percent_of_the_mean_size": 4.7, "mean_absolute_difference_in_changes_between_members_as_percent_of_their_mean_size": 21.4}, "RPBE against r²SCAN+rVV10": {"on_each_member's_sign": {"agree": 5, "disagree": 0}, "on_each_pair's_order": {"agree": 4, "disagree": 0, "too_close_to_tell": 6}, "mean_difference": -0.0418, "mean_absolute_difference_as_percent_of_the_mean_size": 14.2, "mean_absolute_difference_in_changes_between_members_as_percent_of_their_mean_size": 23.7}}}, {"quantity": "adsorption energy, in eV", "methods_and_checks": ["Plane-wave PAW in the DFT code. Sites and paths were searched on a learned potential that was corrected to each member's first method, and were converged in every semilocal one, while any hybrid's values are single points. An adsorption energy is from the clean slab and the free atom, and is negative where the atom binds. Against 26 measured adsorption energies of metal atoms, nearly all on metals, r²SCAN+rVV10's median error is 26% (0.53 eV; always guessing the measured median gives 15%), and it binds too strongly in 21. That misses our mark of 10%."], "members": [{"member": "3% of biaxial compression", "r²SCAN+rVV10": -5.072, "PBEsol": -5.278, "RPBE": -4.142}, {"member": "1.5% of biaxial compression", "r²SCAN+rVV10": -5.143, "PBEsol": -5.358, "RPBE": -4.193}, {"member": "no strain", "r²SCAN+rVV10": -5.17, "PBEsol": -5.398, "RPBE": -4.222}, {"member": "1.5% of biaxial tension", "note": "Its own record lists a doubt.", "r²SCAN+rVV10": -5.205, "PBEsol": -5.434, "RPBE": -4.263}, {"member": "3% of biaxial tension", "note": "Its own record lists a doubt.", "r²SCAN+rVV10": -5.365, "PBEsol": -5.605, "RPBE": -4.399}], "agreement": {"margin": 0.02, "all methods": {"on_each_member's_sign": {"agree": 5, "disagree": 0}, "on_each_pair's_order": {"agree": 10, "disagree": 0}}, "PBEsol against r²SCAN+rVV10": {"on_each_member's_sign": {"agree": 5, "disagree": 0}, "on_each_pair's_order": {"agree": 10, "disagree": 0}, "mean_difference": -0.224, "mean_absolute_difference_as_percent_of_the_mean_size": 4.3, "mean_absolute_difference_in_changes_between_members_as_percent_of_their_mean_size": 12.7}, "RPBE against r²SCAN+rVV10": {"on_each_member's_sign": {"agree": 5, "disagree": 0}, "on_each_pair's_order": {"agree": 10, "disagree": 0}, "mean_difference": 0.947, "mean_absolute_difference_as_percent_of_the_mean_size": 18.2, "mean_absolute_difference_in_changes_between_members_as_percent_of_their_mean_size": 12.3}}}]}